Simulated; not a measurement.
{"title": "First ligand exchange, on α-cristobalite SiO₂(101) with 4.9 single silanols per nm²: SiMe₃(OEt) binds at O–H and loses Me as CH₄", "sort": "first ligand exchange", "process": "Steps of this sort occur in an inhibitor's adsorption for area-selective deposition. These molecules and this surface are one of many combinations that were calculated for comparison, and need not be a working process.", "equation": "O–H* + SiMe₃(OEt) → O–SiMe₂(OEt)* + CH₄", "notation": "A star marks what is bound to the surface. Me is methyl and OEt is ethoxo.", "surface": "α-cristobalite SiO₂(101) with 4.9 single silanols per nm²", "molecules": ["SiMe₃(OEt), ethoxytrimethylsilane", "CH₄, methane"], "series": [{"series": "on several surfaces: SiMe₃(OEt) binds at X–H and loses Me as CH₄", "what_changes": "the surface", "here": "α-cristobalite SiO₂(101) with 4.9 single silanols per nm²"}, {"series": "on α-cristobalite SiO₂(101) with 4.9 single silanols per nm²: a precursor of Si binds at O–H and loses Me as CH₄", "what_changes": "the rest of the precursor", "here": "SiMe₃(OEt)"}, {"series": "on α-cristobalite SiO₂(101) with 4.9 single silanols per nm²: SiMe₃(OEt) binds at O–H and loses L as HL", "what_changes": "which ligand L reacts", "here": "Me"}], "method": {"slab": "The slab was cut from the bulk crystal, with two sheets of tetrahedra. Its lowest layers are held at the bulk's places, and their cut bonds are capped with H. Its top was annealed with the learned potential PET-MAD-S 1.6, and r²SCAN+rVV10 then chose among several forms. The cell has r²SCAN+rVV10's own lattice constants. For this record DFT relaxed all but the 40 held atoms of the slab's 112 (Si₃₂H₁₆O₆₄), in a periodic cell of 12.86 by 12.86 Å at 99° (1.63 nm²) that is 27.5 Å high.", "dft": "Plane-wave PAW DFT in our DFT code, with a cutoff of 540 eV (around which the plane waves fade out), the Γ point alone, Gaussian smearing of 0.01 eV and a dipole correction. Each gas is one molecule in a box, at the same cutoff. Structures were converged on r²SCAN+rVV10's own forces, to 0.03 eV/Å unless a doubt says otherwise, by our optimiser, in which a learned potential only chooses the next point. Each energy is then a single point with a search for lower electronic states, magnetic ones included. The values in HSE06-D3(BJ), rev-vdW-DF2, RPBE and ωB97M-V are such single points on r²SCAN+rVV10's structures, and not those methods' own minima or saddles. RPBE has no dispersion term, so can put a state that dispersion binds, as it does a large adsorbed molecule, far too high.", "search": "Paths were searched with the potential PET-MAD (PET-MAD-S 1.6, learned from r²SCAN without spin), with D3(BJ) added. From 8 choices of reacting atoms it relaxed 224 poses with the bonds half made, tried to climb from 32 of them to saddles, and drove the bonds from 20 other starts, and found 42 paths, repeats included. The choices were of these sorts: at an OH bonded to one Si, with that group's own hydrogen; at an OH bonded to one Si, whose proton is passed on by an OH bonded to one Si. A second learned potential made 192 further searches for saddles and relaxed 200 poses of the adsorbed gas. 9 of the lowest paths were then tried in DFT. The record gives one that runs downhill from the gas if there is one, and otherwise the lowest, preferring those without side reactions. Each saddle has a negative curvature in DFT, and was followed down on both sides. A lower path, or another reaction altogether, may exist. Any barrier between the gas and the path's start wasn't searched for in DFT.", "clusters": "A value “on a cluster” is the slab's in ωB97M-V, plus the named method's less ωB97M-V's on C5H18O2Si2, which is cut from each structure around the reacting atoms, with H on its 3 cut bonds. A gas is its own cluster. Those runs are our DFT code's, all-electron and scalar-relativistic, with the functionals in x2c-TZVPPall with added diffuse functions, and with no counterpoise correction. CCSD(T) is on restricted Hartree–Fock orbitals, with a frozen core and frozen natural orbitals, in x2c-TZVPPall, and MP2 adds the step to x2c-QZVPPall with diffuse functions, without extrapolating. Whatever the cluster leaves out, such as most of a molecule's binding by dispersion, stays the hybrid's. As a test of the cut, the change from r²SCAN+rVV10 to ωB97M-V in the barrier differs by 0.03 eV between cluster and slab, or 2% of that value.", "zero_point_terms": "They are harmonic, from the vibrations of 17 atoms at and around the reacting bonds, with all the others held. Each is for r²SCAN+rVV10's own states, and needn't suit a method whose value is between others. None is given for a value whose free molecule isn't wholly among those atoms.", "warnings": "The optimiser's points go through the program's interface for dynamics, which can warn of a trajectory's energy whenever the search jumps to an unrelated structure. A real change of electronic state at a given structure shows against its single point, and is then listed as a doubt."}, "known_errors": ["This sort of step missed our check against measurements. Against 4 measured apparent activation energies, of silanes with silica's OH and of water with Al–CH₃, with zero-point terms added, r²SCAN+rVV10 was off by 0.27 eV on average (31% of their mean size), and too low in 2. On the same structures the error was 0.26 eV (30%) in HSE06-D3(BJ), 0.28 eV (33%) in rev-vdW-DF2, 0.48 eV (56%) in RPBE. Of 5 differences over 0.3 eV between those cases, r²SCAN+rVV10 had the right sign in 3, and was off by 0.45 eV (55%) on average. One reference was measured in supercritical CO₂, and one is our slope through two measured rates. No barrier of a metal precursor, or on a nitride, was checked. As a rough test of energies, one molecule's ligand exchanges in r²SCAN+rVV10 released this share of a whole cycle's measured heat, which includes the film's condensation: 72% for Al₂O₃.", "In 97 random steps of this kind, searched with one potential, a second search with twice the tries found a path more than 0.1 eV lower, or one with no barrier, in 16, where barriers averaged 0.9 eV. Three slower ones hadn't ended, and neither search can find a mechanism that wasn't among its routes.", "On our structures, mostly of non-metals, VASP's single points repeated 133 of r²SCAN+rVV10's barriers to 0.008 eV on average (1% of their mean size), and 159 reaction energies to 0.012 eV (1%). A finer k-mesh moved such values by under 0.01 eV on average (under 1%), and by 0.17 eV at most.", "Energies are electronic ones, extrapolated to no smearing, with no zero-point, thermal or entropy terms and no spin–orbit coupling. They hold for this slab and coverage, and the slab's size wasn't varied for this case."], "reacting_bonds": {"site_and_mechanism": "at an OH bonded to one Si, with that group's own hydrogen", "bonds_to_form": ["H109–C114", "Si113–O105"], "bonds_to_break": ["O105–H109", "Si113–C114"]}, "outcome": "One saddle was found on the path.", "values": [{"quantity": "barrier", "definition": "The energy of the saddle less that of the adsorbed complex. The path itself starts 0.10 eV above the latter, and no barrier between those two was calculated.", "eV": {"r²SCAN+rVV10": 1.95, "CCSD(T) on a cluster": 2.16, "HSE06-D3(BJ)": 2.07, "rev-vdW-DF2": 1.94, "RPBE": 2.14, "ωB97M-V": 2.1}, "agreement": "The slab's 4 methods with dispersion span 0.16 eV, or 8% of r²SCAN+rVV10's value.", "zero_point_term_to_add_eV": {"r²SCAN+rVV10": -0.1}}, {"quantity": "saddle's energy from the gas", "definition": "The energy of the saddle less that of the reactants apart. It's negative where the saddle lies below the gas's level.", "eV": {"r²SCAN+rVV10": 1.08, "CCSD(T) on a cluster": 1.29, "HSE06-D3(BJ)": 1.14, "rev-vdW-DF2": 1.12, "RPBE": 2.17, "ωB97M-V": 1.23}, "agreement": "The slab's 4 methods with dispersion agree on the sign, and span 0.15 eV, or 14% of r²SCAN+rVV10's value. RPBE, without dispersion, has the same sign as r²SCAN+rVV10."}, {"quantity": "reverse barrier", "definition": "The energy of the saddle less that of the path's end.", "eV": {"r²SCAN+rVV10": 3.24, "CCSD(T) on a cluster": 3.5, "HSE06-D3(BJ)": 3.3, "rev-vdW-DF2": 3.12, "RPBE": 3.2, "ωB97M-V": 3.39}, "agreement": "The slab's 4 methods with dispersion span 0.27 eV, or 8% of r²SCAN+rVV10's value.", "zero_point_term_to_add_eV": {"r²SCAN+rVV10": -0.09}}, {"quantity": "largest rise", "definition": "Each method's own largest rise from one state to a later one, between the reactants and the products, among the states that it calculated. In r²SCAN+rVV10 it's from the adsorbed complex to the saddle.", "eV": {"r²SCAN+rVV10": 1.95, "CCSD(T) on a cluster": 2.16, "HSE06-D3(BJ)": 2.07, "rev-vdW-DF2": 1.94, "RPBE": 2.17, "ωB97M-V": 2.1}, "agreement": "The slab's 4 methods with dispersion span 0.16 eV, or 8% of r²SCAN+rVV10's value.", "zero_point_term_to_add_eV": {"r²SCAN+rVV10": -0.1}}, {"quantity": "adsorption energy", "definition": "The energy of the adsorbed complex less that of the reactants apart. It's negative where the gas binds, before it reacts. Only places near the reacting sites were searched.", "eV": {"r²SCAN+rVV10": -0.87, "CCSD(T) on a cluster": -0.87, "HSE06-D3(BJ)": -0.93, "rev-vdW-DF2": -0.82, "RPBE": 0.03, "ωB97M-V": -0.87}, "agreement": "The slab's 4 methods with dispersion agree on the sign, and span 0.11 eV, or 13% of r²SCAN+rVV10's value."}, {"quantity": "reaction energy", "definition": "The energy of the products apart less that of the reactants apart. It's negative where the step releases energy. The surface after was relaxed from this path's end, and may not be in its lowest form.", "eV": {"r²SCAN+rVV10": -1.99, "CCSD(T) on a cluster": -2.01, "HSE06-D3(BJ)": -1.98, "rev-vdW-DF2": -1.85, "RPBE": -1.2, "ωB97M-V": -1.97}, "agreement": "The slab's 4 methods with dispersion agree on the sign, and span 0.14 eV, or 7% of r²SCAN+rVV10's value. RPBE, without dispersion, has the same sign as r²SCAN+rVV10."}, {"quantity": "reaction energy before anything leaves", "definition": "The energy of the path's end less that of the reactants apart.", "eV": {"r²SCAN+rVV10": -2.17, "CCSD(T) on a cluster": -2.21, "HSE06-D3(BJ)": -2.16, "rev-vdW-DF2": -2.0, "RPBE": -1.03, "ωB97M-V": -2.16}, "agreement": "The slab's 4 methods with dispersion agree on the sign, and span 0.17 eV, or 8% of r²SCAN+rVV10's value. RPBE, without dispersion, has the same sign as r²SCAN+rVV10."}, {"quantity": "desorption energy of what leaves", "definition": "The energy of the products apart less that of the path's end. It includes the surface's relaxation afterwards, and no barrier to it was searched for.", "eV": {"r²SCAN+rVV10": 0.18, "CCSD(T) on a cluster": 0.19, "HSE06-D3(BJ)": 0.18, "rev-vdW-DF2": 0.15, "RPBE": -0.18, "ωB97M-V": 0.19}, "agreement": "The slab's 4 methods with dispersion agree on the sign, and span 0.04 eV, or 22% of r²SCAN+rVV10's value. RPBE, without dispersion, has the opposite sign to r²SCAN+rVV10.", "zero_point_term_to_add_eV": {"r²SCAN+rVV10": -0.05}}], "rate_constants": {"about": "log₁₀ of rates in s⁻¹ over one saddle at one site, by harmonic transition-state theory. Each takes its method's energies, and r²SCAN+rVV10's quantum vibrations of the atoms that the zero-point terms cover, with those under 50 cm⁻¹ raised to that. The spread is that of the methods with dispersion. It isn't the whole error, since tunnelling, other paths, anharmonic motion and the other atoms' entropy are left out. None is given where a barrier is too low for the theory, or from a molecule that the method binds by under 3kT. They haven't been checked against measurements, and aren't rates of growth or etching.", "tables": [{"of": "From the adsorbed complex over the saddle. The molecule can desorb instead, so this doesn't rank gases by how readily they react.", "rates": [{"celsius": 100, "log10_per_second": {"r²SCAN+rVV10": -13.1, "CCSD(T) on a cluster": -16.0, "HSE06-D3(BJ)": -14.7, "rev-vdW-DF2": -13.0, "RPBE": null, "ωB97M-V": -15.2}, "spread_in_decades": 3.0}, {"celsius": 200, "log10_per_second": {"r²SCAN+rVV10": -7.8, "CCSD(T) on a cluster": -10.2, "HSE06-D3(BJ)": -9.1, "rev-vdW-DF2": -7.8, "RPBE": null, "ωB97M-V": -9.5}, "spread_in_decades": 2.4}, {"celsius": 300, "log10_per_second": {"r²SCAN+rVV10": -4.4, "CCSD(T) on a cluster": -6.3, "HSE06-D3(BJ)": -5.5, "rev-vdW-DF2": -4.4, "RPBE": null, "ωB97M-V": -5.8}, "spread_in_decades": 1.9}, {"celsius": 400, "log10_per_second": {"r²SCAN+rVV10": -2.0, "CCSD(T) on a cluster": -3.7, "HSE06-D3(BJ)": -3.0, "rev-vdW-DF2": -2.0, "RPBE": null, "ωB97M-V": -3.2}, "spread_in_decades": 1.7}]}, {"of": "Backwards from the path's end over the saddle. The molecule can desorb instead, so this doesn't rank gases by how readily they react.", "rates": [{"celsius": 100, "log10_per_second": {"r²SCAN+rVV10": -31.6, "CCSD(T) on a cluster": -35.1, "HSE06-D3(BJ)": -32.4, "rev-vdW-DF2": -29.9, "RPBE": null, "ωB97M-V": -33.6}, "spread_in_decades": 5.2}, {"celsius": 200, "log10_per_second": {"r²SCAN+rVV10": -22.8, "CCSD(T) on a cluster": -25.5, "HSE06-D3(BJ)": -23.4, "rev-vdW-DF2": null, "RPBE": null, "ωB97M-V": -24.3}}]}]}, "notes": ["A separate search over sites and conformers found no product of this equation alone that lies more than 0.05 eV below this path's."], "states": {"about": "All of these are r²SCAN+rVV10's, unless a key names another method. An atom's number is its place in the cell, and a bonded neighbour is any atom within about 1.3 times the sum of the covalent radii, which at a saddle can be a mere contact. Energies count from the surface before the step, with any arriving gas far away. An imaginary wavenumber is from DFT's curvature along a direction that the optimiser's model gave, so its size is a lower limit. Stiff vibrations are the harmonic ones above 1300 cm⁻¹, of the atoms around the reacting bonds alone. A slab's gap and edges are those of the whole thin slab at its k-points, surface states and underside included, so they aren't the material's own. Where a molecule has no bound empty level, its LUMO is a state of its box. The dipole is the whole cell's, and is positive where its positive end is on top.", "in_order": [{"state": "the surface before the step", "is": "a minimum", "lengths_Å": {"O105–H109": 0.96}, "stiff_vibrations_per_cm": [3799], "bonded_neighbours_Å": {"O105": "H109 0.96, Si81 1.63", "H109": "O105 0.96"}, "bader_charges_e": {"O105": -1.45, "H109": 0.62}, "gap_eV": {"r²SCAN+rVV10": 6.72, "HSE06-D3(BJ)": 7.77}, "band_edges_from_the_vacuum_eV": {"r²SCAN+rVV10": {"highest_filled": -8.31, "lowest_empty": -1.59}, "HSE06-D3(BJ)": {"highest_filled": -9.17, "lowest_empty": -1.4}}, "dipole_e_Å": -0.08}, {"state": "the arriving gas", "is": "a molecule of SiC₅H₁₄O", "lengths_Å": {"Si113–C114": 1.87}, "bonded_neighbours_Å": {"Si113": "O128 1.65, C122 1.86, C114 1.87, C118 1.87", "C114": "H117 1.09, H116 1.09, H115 1.09, Si113 1.87"}, "bader_charges_e": {"Si113": 3.05, "C114": -0.73}, "homo_lumo_gap_eV": {"r²SCAN+rVV10": 6.22, "HSE06-D3(BJ)": 6.65}}, {"state": "the adsorbed complex", "is": "a minimum off the path, the lowest that was found with the gas whole, which may lie at another site", "energy_eV": -0.87, "lengths_Å": {"Si113–C114": 1.86, "O128–H104": 1.61, "Si113–H104": 2.79}, "bonded_neighbours_Å": {"H104": "O100 0.99", "Si113": "O128 1.68, C122 1.86, C118 1.86, C114 1.86", "C114": "H117 1.09, H115 1.09, H116 1.09, Si113 1.86", "O128": "C127 1.44, Si113 1.68"}, "bader_charges_e": {"H104": 0.66, "Si113": 3.04, "C114": -0.75, "O128": -1.41, "sum over the atoms from the gas": 0.05}, "gap_eV": {"r²SCAN+rVV10": 5.67, "HSE06-D3(BJ)": 6.58}, "dipole_e_Å": 0.26}, {"state": "the path's start", "is": "a minimum", "energy_eV": -0.77, "lengths_Å": {"H109–C114": 3.6, "Si113–O105": 4.15, "O105–H109": 0.96, "Si113–C114": 1.86}}, {"state": "the saddle", "is": "a saddle", "energy_eV": 1.08, "lengths_Å": {"H109–C114": 1.3, "Si113–O105": 2.04, "O105–H109": 1.29, "Si113–C114": 2.13}, "angles_deg": {"O105–H109–C114": 163, "Si113–C114–H109": 59, "H109–O105–Si113": 62, "C114–Si113–O105": 76}, "imaginary_wavenumber_per_cm": 934, "bonded_neighbours_Å": {"O105": "Si81 1.61, Si113 2.04", "H109": "C114 1.30, Si113 1.84", "Si113": "O128 1.67, O105 2.04, H109 1.84, C122 1.86, C118 1.89, C114 2.13", "C114": "H117 1.09, H115 1.09, H116 1.10, H109 1.30, Si113 2.13"}, "bader_charges_e": {"O105": -1.57, "H109": 0.44, "Si113": 3.05, "C114": -0.64}, "gap_eV": {"r²SCAN+rVV10": 5.84, "HSE06-D3(BJ)": 6.61}, "dipole_e_Å": 0.5}, {"state": "the path's end", "is": "a minimum", "energy_eV": -2.17, "lengths_Å": {"H109–C114": 1.09, "Si113–O105": 1.62, "O105–H109": 3.47, "Si113–C114": 4.61}, "bonded_neighbours_Å": {"O105": "Si81 1.60, Si113 1.62", "H109": "C114 1.09", "Si113": "O105 1.62, O128 1.68, C118 1.84, C122 1.85", "C114": "H116 1.09, H115 1.09, H117 1.09, H109 1.09"}, "bader_charges_e": {"O105": -1.69, "H109": 0.01, "Si113": 3.15, "C114": 0.01}, "gap_eV": {"r²SCAN+rVV10": 6.24, "HSE06-D3(BJ)": 7.08}, "dipole_e_Å": 0.48}, {"state": "the surface after the step", "is": "a minimum", "lengths_Å": {"Si113–O105": 1.62}, "bonded_neighbours_Å": {"O105": "Si81 1.60, Si113 1.62", "Si113": "O105 1.62, O128 1.68, C118 1.84, C122 1.85"}, "bader_charges_e": {"O105": -1.69, "Si113": 3.15}, "gap_eV": {"r²SCAN+rVV10": 6.25, "HSE06-D3(BJ)": 7.09}, "band_edges_from_the_vacuum_eV": {"r²SCAN+rVV10": {"highest_filled": -7.19, "lowest_empty": -0.93}, "HSE06-D3(BJ)": {"highest_filled": -7.9, "lowest_empty": -0.81}}, "dipole_e_Å": 0.5}, {"state": "the leaving gas", "is": "a molecule of CH₄", "lengths_Å": {"H109–C114": 1.09}, "bonded_neighbours_Å": {"H109": "C114 1.09", "C114": "H115 1.09, H117 1.09, H116 1.09, H109 1.09"}, "bader_charges_e": {"H109": -0.01, "C114": 0.02}, "homo_lumo_gap_eV": {"r²SCAN+rVV10": 9.74, "HSE06-D3(BJ)": 10.18}}]}, "structures": {"about": "Positions in Å of the reacting groups and the atoms that hold them, with the vacuum along +z. The slab is periodic in its plane, so two bonded atoms may be printed a cell apart. The minima and saddles are r²SCAN+rVV10's.", "the path's start": "Si81 5.10 12.24 12.76; O105 4.96 11.49 14.21; H109 5.60 11.74 14.88; Si113 2.21 10.63 17.20; C114 3.79 9.64 17.17; H115 3.61 8.57 17.34; H116 4.29 9.74 16.21; H117 4.48 9.98 17.95; C118 1.37 10.48 18.86; H119 1.17 9.44 19.13; H120 0.42 11.02 18.87; H121 2.00 10.90 19.64; C122 2.51 12.40 16.73; H123 2.97 12.46 15.74; H124 1.58 12.97 16.71; H125 3.18 12.89 17.44; C126 -0.64 8.61 15.36; C127 0.74 8.69 15.96; O128 1.18 10.06 16.01; H129 -1.35 9.21 15.95; H130 -0.66 8.98 14.34; H131 -0.99 7.58 15.36; H132 0.75 8.27 16.97; H133 1.46 8.12 15.35", "the saddle": "Si81 5.07 12.23 12.75; O105 4.90 11.40 14.12; H109 5.82 11.03 14.95; Si113 4.44 11.41 16.10; C114 6.43 10.65 16.03; H115 6.22 9.69 16.50; H116 7.20 10.43 15.27; H117 6.88 11.35 16.73; C118 4.47 11.21 17.98; H119 4.74 10.23 18.36; H120 3.48 11.46 18.38; H121 5.17 11.94 18.41; C122 4.13 13.24 15.93; H123 3.50 13.46 15.06; H124 3.67 13.66 16.82; H125 5.08 13.76 15.76; C126 1.82 8.39 15.70; C127 2.63 9.37 16.51; O128 3.27 10.32 15.62; H129 1.04 8.89 15.13; H130 2.46 7.84 15.01; H131 1.34 7.67 16.36; H132 1.99 9.92 17.21; H133 3.40 8.85 17.08", "the path's end": "Si81 5.11 12.28 12.80; O105 4.97 11.64 14.26; H109 8.40 12.05 14.58; Si113 4.56 11.05 15.71; C114 9.09 11.84 15.39; H115 9.03 10.79 15.67; H116 10.10 12.07 15.07; H117 8.84 12.47 16.25; C118 6.01 10.23 16.50; H119 6.45 9.49 15.82; H120 5.74 9.72 17.43; H121 6.78 10.97 16.73; C122 3.79 12.37 16.75; H123 2.90 12.78 16.26; H124 3.49 12.00 17.73; H125 4.49 13.19 16.90; C126 1.86 8.08 15.74; C127 2.82 9.07 16.36; O128 3.40 9.90 15.32; H129 1.06 8.59 15.21; H130 2.38 7.42 15.04; H131 1.41 7.46 16.51; H132 2.31 9.71 17.08; H133 3.64 8.54 16.87"}, "run_times": ["search for the step's paths with the learned potential PET-MAD and D3(BJ) (133 atoms): 5,670 s on 16 vCPUs (AMD EPYC).", "first guesses at the step's saddles with the learned potential PET-MAD and D3(BJ) (133 atoms): 692 s on 16 vCPUs (Intel Xeon).", "searches for saddles and their ends with a learned potential, and not DFT, 3 runs (133 atoms): 61 to 299 s each on one shared H100.", "turning groups about their bonds, with no energies: 2 s on 4 vCPUs (AMD EPYC).", "relaxations with a learned potential, and not DFT, 2 runs (128 to 133 atoms): 19 to 65 s each on one shared H100.", "checks of the proposed structures with the learned potential PET-MAD and D3(BJ), 2 runs (133 atoms): 34 to 174 s each on 8 vCPUs (AMD EPYC).", "r²SCAN+rVV10 relaxation in our DFT code, with the learned potential PET-MAD choosing the steps, 10 runs (112 to 133 atoms): 37 to 84 s each on 16 vCPUs (AMD EPYC).", "r²SCAN+rVV10 single point in our DFT code, with a search for lower electronic states, 13 runs (112 to 133 atoms): 43 to 143 s each on 16 vCPUs (AMD EPYC, Intel Xeon).", "r²SCAN+rVV10 relaxation of a molecule in our DFT code, with the learned potential PET-MAD choosing the steps, 3 runs (5 to 21 atoms): 17 to 40 s each on 8 vCPUs (AMD EPYC, Intel Xeon).", "r²SCAN+rVV10 single point of a molecule in our DFT code, with a search for lower electronic states, 3 runs (5 to 21 atoms): 21 to 57 s each on 8 vCPUs (AMD EPYC).", "r²SCAN+rVV10 search for saddles and their ends in our DFT code, with the learned potential PET-MAD choosing the steps (133 atoms): 1,825 s on 16 vCPUs (AMD EPYC).", "search for the lowest product with the learned potential PET-MAD and D3(BJ) (133 atoms): 531 s on 16 vCPUs (AMD EPYC).", "rev-vdW-DF2 single point of a molecule in our DFT code, with a search for lower electronic states, 2 runs (5 to 21 atoms): 19 to 29 s each on 8 vCPUs (AMD EPYC, Intel Xeon).", "RPBE single point of a molecule in our DFT code, with a search for lower electronic states, 2 runs (5 to 21 atoms): 11 to 19 s each on 8 vCPUs (AMD EPYC).", "HSE06-D3(BJ) single point of a molecule in our DFT code, with a search for lower electronic states (21 atoms): 14 s on one H200.", "ωB97M-V single point of a molecule in our DFT code, with a search for lower electronic states (21 atoms): 15 s on one H200.", "HSE06-D3(BJ) single point of a molecule in our DFT code, with a search for lower electronic states (5 atoms): 17 s on 8 vCPUs (AMD EPYC).", "ωB97M-V single point of a molecule in our DFT code, with a search for lower electronic states (5 atoms): 63 s on 8 vCPUs (Intel Xeon).", "rev-vdW-DF2 single point in our DFT code, with a search for lower electronic states (112 atoms): 34 s on 16 vCPUs (AMD EPYC).", "RPBE single point in our DFT code, with a search for lower electronic states (112 atoms): 29 s on 16 vCPUs (AMD EPYC).", "HSE06-D3(BJ) single point in our DFT code, with a search for lower electronic states (112 atoms): 18 s on one H200.", "ωB97M-V single point in our DFT code, with a search for lower electronic states (112 atoms): 29 s on one H200.", "rev-vdW-DF2 single points on 4 structures in our DFT code, with a search for lower electronic states (133 atoms): 205 s on 16 vCPUs (AMD EPYC).", "RPBE single points on 4 structures in our DFT code, with a search for lower electronic states (133 atoms): 131 s on 16 vCPUs (AMD EPYC).", "HSE06-D3(BJ) single points on 4 structures in our DFT code, with a search for lower electronic states (133 atoms): 52 s on one H200.", "ωB97M-V single points on 4 structures in our DFT code, with a search for lower electronic states (133 atoms): 96 s on one H200.", "r²SCAN+rVV10 force constants by finite differences in our DFT code, 5 runs (112 to 133 atoms): 117 to 747 s each on 16 vCPUs (AMD EPYC).", "r²SCAN+rVV10 force constants by finite differences in our DFT code, 2 runs (5 to 21 atoms): 91 to 704 s each on 8 vCPUs (AMD EPYC, Intel Xeon).", "single points of a molecule or a capped cluster in HSE06-D3(BJ), ωB97M-V, r²SCAN+rVV10, in a triple-zeta basis, in our DFT code, 7 runs (5 to 27 atoms): 5 to 25 s each on 8 vCPUs (AMD EPYC, Intel Xeon).", "CCSD(T) of a molecule or a capped cluster in a triple-zeta basis, with MP2 in a quadruple-zeta one, in our DFT code, 2 runs (5 to 6 atoms): 4 to 7 s each on 8 vCPUs (AMD EPYC).", "CCSD(T) of a molecule or a capped cluster in a triple-zeta basis, with MP2 in a quadruple-zeta one, in our DFT code, 5 runs (21 to 27 atoms): 90 to 243 s each on 16 vCPUs (AMD EPYC)."]}